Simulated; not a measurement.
{"formula": "FeSc2S4", "space_group": "Fd-3m", "property": "band gap and magnetic moments under pressure", "method": {"name": "r²SCAN, from cells of slightly less and more volume with the shape and atoms relaxed, at 0 K", "program": "dft", "known_error": "In our tests of r²SCAN on nine mostly stiff crystals without moments, the gap's dE/d ln V was on average 1.0 eV from the measured one and its dE/dP 7 meV per GPa, though a soft crystal's error per GPa can be many times that, and those tests say nothing of a magnet's slopes."}, "notes": ["The remaining notes are on the crystal's structure and ground state.", "r²SCAN can choose the wrong magnetic order, or give one to a crystal that really has none."], "caution": "Some of these results are doubtful; see the notes after them.", "structure": {"origin_choice": 2, "cell": {"a": 10.501}, "sites": [["Fe", "8a", 0.125, 0.125, 0.125], ["Sc", "16d", 0.5, 0.5, 0.5], ["S", "32e", 0.2544, 0.2544, 0.2544]], "relaxed_in": "r²SCAN", "starting_structure": "a measured one from the Crystallography Open Database"}, "values": {"gap_slope_with_pressure_meV_per_GPa": -27.1, "gap_slope_with_log_volume_eV": 2.15, "least_direct_gap_slope_with_log_volume_eV": 1.51, "log_moment_slope_with_log_volume": 0.08, "hydrostatic_bulk_modulus_GPa": 79.4}, "ground_state": {"method": "r²SCAN", "program": "dft", "energy_above_hull_meV_per_atom": 29, "band_gap_eV": 0.22, "magnetic_order": "antiferromagnetic"}, "notes_on_the_results": {"notes": ["With 1% less and more volume (steps of 0.01 in ln V), and the shape and atoms relaxed, in the same magnetic order, the pressure changes by +0.81 and −0.78 GPa, which is a bulk modulus of 79.4 GPa.", "The r²SCAN gap changes by −22 meV when squeezed and by +21 meV when stretched, so dE/d ln V is 2.15 eV and dE/dP is −27.1 meV per GPa.", "The least direct gap changes by −15 meV when squeezed and by +15 meV when stretched, so its dE/d ln V is 1.51 eV and its dE/dP is −19.0 meV per GPa.", "The integral of the spin density's size, which is 0.56 μB per atom, changes by −0.08% when squeezed and by +0.08% when stretched, so d ln m/d ln V is 0.08.", "Its elastic constants didn't settle whether the structure is mechanically stable, and these results are for it with its symmetry kept.", "The remaining notes are on the crystal's structure and ground state.", "In its magnetic order, a distortion strains the crystal by up to 0.5% and shifts atoms by up to 0.02 Å, which is averaged out in the structure that is given.", "Calculated moments can open a gap as narrow as this crystal's in one that is really a metal, as r²SCAN's do in TaSe₂, though a real gap may also be wider."]}, "run_times": {"this_property": ["r²SCAN relaxation in a fixed cell, 6 runs (28 atoms, 72 k-points, spin-polarised): from 39 s (1 step) to 96 s (4 steps) on 16 vCPUs (AMD EPYC), summing to 7.3 min.", "r²SCAN single point with band energies, 3 runs (28 atoms, 72 k-points, bands at 73 k-points, spin-polarised): 50 to 98 s each on 16 vCPUs (AMD EPYC), summing to 3.5 min.", "Together these used 2.9 vCPU-hours."]}}